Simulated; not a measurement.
{"formula": "FeUCl6", "space_group": "C2/m", "property": "magnetic ground state among collinear orders", "method": {"name": "r²SCAN+U+rVV10 (U = 2.5 eV on Fe)", "program": "dft", "known_error": "On oxides and halides with a U in our tests, it told rightly whether a magnet has a net moment or is an antiferromagnet in 158 of 184, missed measured ordered moments by 0.3 μB on average, and gave an order to 10 of 11 that really have none."}, "notes": ["The moments are spins alone, and a site's is that within a sphere whose radius is about 0.4 of its atom's shortest bond.", "A label such as Cl1 counts that element's sites, in the structure's order.", "The values with spin–orbit coupling rest on a further run, with no atom moved and the spins started along c. All the others leave it out. A small change in an actinide's spin doesn't show that the coupling matters little.", "A partly filled 5f shell has several states in r²SCAN, and a calculation can end in one that is up to 0.1 eV per atom above the lowest, with another gap and another ranking of the magnetic orders. In our tests against measurement, r²SCAN bound uranium's fluorides and chlorides too strongly, by 0.06 to 0.24 eV per atom, and most at its highest valences.", "The moments on uranium are the spins alone, without the orbital moment, which opposes the spin and is usually as large or larger. The real moments on uranium, and their order, may be quite different, or they may vanish.", "r²SCAN puts the filled 5f levels of uranium too high and the empty ones too low, so the real gap may be much wider than r²SCAN's, as it was by 1.5 to 2 eV in our tests of three dioxides."], "caution": "Some of these results are doubtful; see the notes after them.", "structure": {"cell": {"a": 6.29, "b": 11.017, "c": 6.304, "beta": 108.02}, "sites": [["Fe", "2a", 0, 0, 0], ["U", "2d", 0, 0.5, 0.5], ["Cl", "4i", 0.2412, 0, 0.7614], ["Cl", "8j", 0.2383, 0.1609, 0.2406]], "relaxed_in": "r²SCAN+U+rVV10 (U = 2.5 eV on Fe)", "starting_structure": "a calculated one from the Alexandria database"}, "values": {"magnetic_order": "ferrimagnetic", "kind_of_order_is_decided_in_this_method": false, "net_moment_μB_per_formula_unit": 2.0, "magnetisation_T": 0.11, "site_moments_μB": {"Fe": 3.61, "U": -1.86, "Cl1": 0.03, "Cl2": 0.05}, "with_spin_orbit": {"sizes_of_spin_moments_μB": {"Fe": 3.61, "U": 1.75}, "net_spin_moment_μB_per_formula_unit": 2.11}, "without_it_on_the_same_k_points": {"sizes_of_spin_moments_μB": {"Fe": 3.61, "U": 1.87}, "net_spin_moment_μB_per_formula_unit": 2.0}, "list_of_orders": [{"order": "spins opposed in all of the Fe–U pairs at 3.70 Å, all at 5.10 Å, none at 6.35 Å and all of the Fe–Fe pairs at 6.35 Å", "energy_meV_per_magnetic_atom": -14.5}, {"order": "the ground state's order (spins opposed in all of the Fe–U pairs at 3.70 Å, all at 5.10 Å, all at 6.35 Å and none of the Fe–Fe pairs at 6.35 Å)", "energy_meV_per_magnetic_atom": -14.4}, {"order": "spins opposed in all of the Fe–U pairs at 3.70 Å, none at 5.10 Å, half at 6.35 Å and half of the Fe–Fe pairs at 6.35 Å", "energy_meV_per_magnetic_atom": -10.1}, {"order": "parallel spins", "energy_meV_per_magnetic_atom": 0}]}, "ground_state": {"method": "r²SCAN+U+rVV10", "program": "dft", "energy_above_hull_meV_per_atom": 56}, "notes_on_the_results": {"notes": ["By their coarse meshes of k-points, the list's energies can be several meV off.", "The magnetic order is undecided, since the lowest states are too close to rank with confidence. One of them has opposed spins and no net moment, and the values are for another. Spins are opposed in all of the Fe–U pairs at 3.70 Å and in all at 5.09 Å. The pairs that Cl bridges at over 140° are Fe–Cl–U at 5.09 Å (180°), all opposed.", "No state is clearly lower than this one, of those found from 15 collinear starts. The list's distances and energies, per Fe or U atom, are from rougher runs with fewer k-points, on the structure relaxed from parallel spins. With the two compared states relaxed and with the full k-points, this state lies 16.4 meV per Fe or U atom below parallel spins. The list leaves out further states, from −7.9 up.", "The electrons with a U may settle in several states, and this is the lowest that a search found in this cell."]}}